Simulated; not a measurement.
{"formula": "ScNi4Cd", "space_group": "F-43m", "property": "relaxed structure and formation energy", "method": {"name": "r²SCAN", "program": "dft", "known_error": "On alloys and other crystals with few anions or none in our tests, it missed measured formation enthalpies by 0.05 eV per atom and volumes by 1.5% on average. Its competing phases and elements may have used one too. Put on one zero, their energies agreed within 0.13 meV per atom in nine of ten, but about one magnetic run in fifty ended in another state."}, "notes": ["A learned potential took the relaxation's first steps, and DFT finished it. No distortion of lower symmetry was looked for, except any that an order of spins or orbitals brings, so the crystal may be unstable against one.", "The hull is built from a list of measured and predicted phases of these elements, in the same method. Most of those were relaxed by a learned potential and then loosely by DFT, which in a few left the potential's cell as it was.", "In our tests the cohesive energies of 22 transition metals missed by 0.4 eV per atom on average, and a compound carries its elements' errors in proportion.", "The states at the Fermi level are averaged over about 0.1 eV.", "Our list of phases has no other structure of this formula, so none was compared."], "structure": {"cell": {"a": 6.815}, "sites": [["Sc", "4a", 0, 0, 0], ["Ni", "16e", 0.6245, 0.6245, 0.6245], ["Cd", "4c", 0.25, 0.25, 0.25]], "relaxed_in": "r²SCAN", "before_relaxation": {"source": "a calculated one from the Materials Project", "space_group": "F-43m", "cell": {"a": 6.821}, "sites": [["Sc", "4a", 0, 0, 0], ["Ni", "16e", 0.6244, 0.6244, 0.6244], ["Cd", "4c", 0.25, 0.25, 0.25]]}}, "values": {"formation_energy_eV_per_atom": -0.344, "energy_above_hull_meV_per_atom": 0, "cohesive_energy_eV_per_atom": 4.3, "band_gap_eV": 0.0, "states_at_fermi_level_per_eV_per_atom": 0.62, "unenhanced_sommerfeld_coefficient_mJ_per_K2_per_mol_of_atoms": 1.47, "density_g_per_cm3": 8.23, "volume_Å3_per_atom": 13.19, "magnetic_order": "none", "dimensions_of_bonding": 3, "is_polar": false, "nearest_neighbours_Å": {"Ni–Ni": 2.4, "Ni–Cd": 2.82, "Sc–Ni": 2.83}, "neighbours": {"Sc": "12 Ni at 2.83 Å and 4 Cd at 2.95 Å", "Ni": "6 Ni (3 at 2.40 and 3 at 2.42 Å), 3 Cd at 2.82 Å and 3 Sc at 2.83 Å [icosahedron]", "Cd": "12 Ni at 2.82 Å and 4 Sc at 2.95 Å"}, "lowest_mixture_of_other_formulas": [{"formula": "Sc3Ni8Cd", "space_group": "R3m", "share_of_atoms": 0.667, "formation_energy_eV_per_atom": -0.419, "structure_is_from": "Alexandria"}, {"formula": "Ni", "share_of_atoms": 0.185}, {"formula": "NiCd3", "space_group": "P4_2/mnm", "share_of_atoms": 0.148, "formation_energy_eV_per_atom": -0.032, "structure_is_from": "Alexandria"}], "energy_above_that_mixture_meV_per_atom": -60}, "notes_on_the_results": {"notes": ["The formation energy is relative to hcp Sc (ferromagnetic in r²SCAN, unlike the real metal; the moments lower it by about 40 meV per atom), ferromagnetic fcc Ni and hcp Cd.", "The relaxed crystal is itself among the listed phases, one from the Materials Project, and the Materials Project or the COD lists a sample in its space group.", "Weak moments appear on a coarse mesh of k-points, but not on the finest."]}, "run_times": {"relaxation_and_ground_state": ["r²SCAN single point, 14 runs: from 7 s (6 atoms, 432 k-points, light settings) to 53 s (12 atoms, 256 k-points, spin-polarised, light settings) on 4 vCPUs (AMD EPYC), summing to 4.5 min.", "r²SCAN relaxation (6 atoms, 8×8×8 k-mesh, spin-polarised, 5 steps): 16 s on 4 vCPUs (AMD EPYC).", "r²SCAN single point with band energies (6 atoms, 8×8×8 k-mesh, bands at 108 k-points): 15 s on 4 vCPUs (AMD EPYC).", "Together these used 20 vCPU-minutes."]}}